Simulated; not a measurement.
{"material": "amorphous SiO₂/largely crystalline HfO₂ with an oxide layer of 75% Tb and 25% Sc", "family": "dipole layers between amorphous silica and largely crystalline hafnia", "design": {"dopant": "Sc", "codopant": "Tb", "share": 75}, "added_cations_1e14_per_cm2": {"Sc": 1.81, "Tb": 5.44}, "method": "Learned potentials made this structure. NEP89 quenched the two films, and PET-MAD relaxed them, and then, with every mass set to 25 u, melted the middle of the stack at 5000 K, held it at 3200 K for 4.5 ps, cooled it to 1400 K in 9 ps and then to 100 K, and relaxed it. r²SCAN in our DFT code at 500 eV (PAW, Γ point, dipole correction) then relaxed it for up to 12 steps, towards 0.12 eV/Å. Atoms tagged 0 stayed where the potentials put them, and those tagged 2 moved as one body. The undoped stacks' and crystalline oxides' values were calculated beforehand in our DFT code, with the same PAW files. A threshold shift is the vacuum step of a blank, which is the same stack with a layer of HfO₂, less this stack's. The learned potential is poor for open 4f shells, so it melted Y in place of Tb, and only the DFT relaxation tells the two apart. There Tb is trivalent, with its 4f electrons held in the core, so their levels are left out of the gap.", "check_against_measurements": "This method missed its check: for six elements, differences between mean shifts were 0.32 V off, where 0.25 was allowed and predicting no change gives 0.44. That supports a large change's direction, and not its size. The other quantities are unchecked. Measured with Sc alone, in other stacks: −0.05 V for a whole film of its oxide, with fixed charge taken out (Adachi et al., ECS Transactions 11(4), 157, 2007). No measured shift was compared for Tb.", "limits": "There is no silicon channel, gate metal or fixed charge, and the layer was put at the interface by hand. The potentials have no explicit long-range electrostatics. PET-MAD's energies favour large dipoles more than r²SCAN's do, so it probably exaggerates differences between layers. The slab's free faces can set its gap. The melt's height is fixed by an assumed volume for each oxide, which the added thickness mostly repeats.", "note": "This is one small glass. Its step scatters from glass to glass by 0.6 to 1.2 V, depending on the layer, so only the mean of many is a prediction. A state's shares are as our DFT code divides it among the atoms, and another division would give other shares.", "caution": "Some of these results are doubtful; see the notes after them.", "zero_of_the_shifts": "The blank only adds HfO₂ to HfO₂, which should shift nothing, yet its vacuum step lies 0.26 ± 0.05 V from that of the stack with no layer, for an unknown cause. So the zero of these shifts is unsure by about that much, and those from the blank were mostly more negative than the measured ones. This layer's mean shift is negative from the blank and positive from the stack with no layer, so the calculation doesn't show which way it moves a threshold.", "threshold_shift_of_all_cells_V": {"mean": -0.254, "standard_error": 0.078, "cells": 127, "mean_from_the_stack_with_no_layer": 0.014}, "r2SCAN": {"vacuum_step_hafnia_less_silica_eV": -1.292, "slab_gap_eV": 4.333, "highest_filled_state_shares": {"O": 0.95, "Si": 0.02, "Hf": 0.0, "Tb": 0.01, "Sc": 0.02}, "lowest_empty_state_shares": {"O": 0.51, "Si": 0.01, "Hf": 0.42, "Tb": 0.05, "Sc": 0.02}, "threshold_shift_V": -0.136, "largest_force_left_eV_per_angstrom": 0.099, "dopants": {"Sc": {"effective_coordination_number": 4.81, "oxygen_bond_angstrom": 2.046, "share_of_its_oxygens_on_Si": 0.2, "share_of_its_oxygens_on_Hf": 0.8}, "Tb": {"effective_coordination_number": 5.33, "oxygen_bond_angstrom": 2.303, "share_of_its_oxygens_on_Si": 0.38, "share_of_its_oxygens_on_Hf": 0.69}}, "Si_O_Si_bridges": 43, "oxygens_on_one_Si": 10, "O_O_bonds": 0}, "structure_from_the_learned_potentials": {"cell_angstrom": [10.5, 10.5, 29.0], "elements": "O Si Si Si O O O Si O O O Si Si O Si O Si Si Si O Si O O Si O O O Si Si O O O O O Si O O Si O O Si O O O O Si O O Si O O O O Si O Si O O O Si Si O O Si O O O O O O O O O O O O O O O Hf O O O Hf O O O Hf O O Hf O Hf O O O O Hf O O O Hf O O Hf O O Hf Hf Hf O O O Hf O Hf O O O O O Hf Hf Hf Hf O O O Hf Hf O O Hf O O O Hf Hf Hf O Hf O O O O Tb Tb Sc Tb O O O O O O O Tb O Sc Tb O O O Tb", "tags": "00111100000110111001000110100110001110100111110011010100111110001101111012212111111212121221211121122221122121122121221212122111122212221121222111111111111111111111", "positions_angstrom": [[3.377, 3.662, 5.763], [4.443, 4.417, 6.747], [7.257, 6.681, 8.862], [3.324, 0.868, 13.317], [6.78, 6.214, 12.63], [1.196, 5.924, 11.67], [4.053, 10.207, 8.211], [3.452, 9.07, 7.209], [10.32, 10.194, 5.576], [0.429, 7.787, 6.86], [9.6, 4.135, 7.074], [3.76, 8.985, 11.887], [5.054, 10.207, 9.51], [0.727, 4.237, 5.119], [5.428, 2.014, 11.373], [4.803, 1.151, 10.151], [0.153, 7.113, 11.084], [1.226, 7.245, 8.208], [0.24, 4.218, 8.193], [8.428, 6.63, 20.247], [5.361, 7.169, 6.691], [0.87, 9.965, 8.031], [9.397, 2.346, 5.086], [9.092, 8.616, 12.982], [0.831, 1.278, 9.815], [4.699, 8.564, 6.304], [8.84, 9.707, 14.138], [9.644, 3.925, 5.487], [10.428, 0.563, 8.706], [2.797, 7.716, 11.752], [9.187, 10.379, 9.48], [4.219, 6.012, 6.624], [7.773, 5.666, 7.719], [6.551, 6.678, 5.699], [1.022, 2.763, 10.373], [5.064, 3.538, 10.858], [10.394, 3.69, 9.643], [0.819, 9.331, 6.531], [5.172, 6.743, 15.265], [2.749, 7.837, 8.046], [1.814, 3.294, 5.966], [8.24, 7.933, 9.192], [4.584, 1.695, 12.753], [2.331, 2.14, 13.734], [8.345, 4.172, 12.009], [2.876, 6.105, 11.683], [6.019, 4.172, 6.354], [0.948, 5.666, 8.304], [8.056, 9.344, 9.995], [6.653, 9.962, 9.442], [9.992, 1.498, 7.453], [0.112, 8.253, 12.295], [1.41, 1.772, 5.555], [3.875, 4.047, 9.865], [2.364, 9.515, 6.08], [7.235, 5.285, 6.209], [4.717, 8.751, 13.157], [2.548, 3.195, 10.192], [0.647, 7.717, 9.681], [0.79, 2.647, 13.448], [7.824, 5.596, 11.555], [4.112, 3.984, 8.271], [5.928, 7.349, 8.219], [10.37, 1.303, 5.872], [7.006, 5.75, 10.138], [0.652, 2.917, 11.892], [1.483, 3.366, 7.564], [8.219, 9.038, 11.615], [4.538, 9.054, 10.505], [9.218, 6.43, 11.199], [3.542, 5.584, 10.317], [8.346, 4.826, 5.093], [6.399, 9.826, 18.977], [3.285, 5.423, 22.097], [10.284, 0.172, 22.094], [8.449, 1.467, 20.261], [6.784, 7.951, 21.907], [2.833, 10.308, 12.196], [6.978, 1.821, 18.075], [3.064, 7.755, 19.659], [7.136, 7.077, 17.913], [1.49, 1.595, 20.15], [4.762, 4.08, 16.402], [10.285, 3.949, 23.483], [1.341, 8.6, 18.728], [8.533, 2.656, 23.854], [8.328, 4.835, 16.582], [1.534, 1.286, 22.376], [3.891, 1.194, 17.732], [5.034, 7.908, 23.862], [3.285, 3.948, 23.479], [3.106, 6.875, 17.8], [5.036, 1.285, 22.377], [8.774, 9.082, 19.679], [1.518, 6.658, 20.349], [5.1, 1.726, 20.256], [3.283, 2.697, 21.893], [5.707, 0.207, 17.185], [6.492, 4.426, 18.48], [1.538, 5.096, 23.913], [3.284, 0.17, 22.091], [8.534, 6.541, 22.394], [1.534, 2.655, 23.847], [3.659, 9.628, 19.636], [6.756, 3.298, 16.299], [8.535, 10.352, 23.91], [10.285, 5.425, 22.101], [6.884, 8.013, 19.736], [10.284, 9.205, 23.489], [1.184, 7.476, 17.025], [8.686, 2.475, 15.683], [5.034, 2.654, 23.849], [10.277, 2.701, 21.895], [8.54, 5.386, 18.528], [5.035, 5.095, 23.912], [8.337, 0.17, 18.661], [10.276, 7.952, 21.908], [8.532, 7.909, 23.869], [5.061, 6.998, 19.938], [6.783, 2.699, 21.894], [0.385, 4.064, 14.15], [8.534, 1.288, 22.379], [6.804, 2.89, 19.784], [5.037, 6.537, 22.39], [6.786, 3.948, 23.482], [1.156, 2.388, 16.208], [2.182, 7.73, 15.141], [9.895, 6.874, 18.009], [4.032, 8.442, 14.981], [3.285, 9.204, 23.486], [6.786, 5.424, 22.099], [1.536, 10.351, 23.907], [10.207, 2.563, 19.628], [5.033, 10.35, 23.908], [1.532, 7.909, 23.861], [8.536, 5.097, 23.914], [10.269, 3.845, 16.218], [3.36, 0.986, 19.625], [6.785, 9.203, 23.488], [8.569, 3.903, 19.951], [1.535, 6.538, 22.39], [6.785, 0.17, 22.094], [3.282, 7.948, 21.905], [0.609, 5.74, 16.038], [10.209, 1.513, 13.755], [8.107, 2.55, 13.254], [5.105, 6.047, 17.422], [10.333, 7.776, 19.817], [9.917, 0.541, 15.717], [6.926, 1.691, 11.733], [10.43, 8.874, 16.262], [3.498, 0.164, 14.77], [3.468, 5.497, 13.039], [4.967, 9.019, 16.6], [9.954, 1.211, 18.126], [9.097, 7.244, 13.976], [0.724, 6.348, 13.973], [7.863, 10.08, 16.743], [5.466, 5.416, 13.775], [3.41, 2.337, 15.933], [5.717, 1.6, 15.774], [6.6, 3.838, 14.37], [10.363, 4.051, 18.265], [8.473, 8.004, 16.046]]}, "structure_after_r2SCAN": {"cell_angstrom": [10.5, 10.5, 29.0], "elements": "O Si Si Si O O O Si O O O Si Si O Si O Si Si Si O Si O O Si O O O Si Si O O O O O Si O O Si O O Si O O O O Si O O Si O O O O Si O Si O O O Si Si O O Si O O O O O O O O O O O O O O O Hf O O O Hf O O O Hf O O Hf O Hf O O O O Hf O O O Hf O O Hf O O Hf Hf Hf O O O Hf O Hf O O O O O Hf Hf Hf Hf O O O Hf Hf O O Hf O O O Hf Hf Hf O Hf O O O O Tb Tb Sc Tb O O O O O O O Tb O Sc Tb O O O Tb", "tags": "00111100000110111001000110100110001110100111110011010100111110001101111012212111111212121221211121122221122121122121221212122111122212221121222111111111111111111111", "positions_angstrom": [[3.377, 3.662, 5.763], [4.443, 4.417, 6.747], [7.256, 6.69, 8.859], [3.167, 1.012, 13.344], [6.688, 6.389, 12.612], [1.112, 6.039, 11.695], [4.053, 10.207, 8.211], [3.452, 9.07, 7.209], [10.32, 10.194, 5.576], [0.429, 7.787, 6.86], [9.6, 4.135, 7.074], [3.65, 9.112, 11.923], [5.016, 10.293, 9.524], [0.727, 4.237, 5.119], [5.296, 2.123, 11.364], [4.744, 1.259, 10.109], [0.074, 7.215, 11.089], [1.226, 7.245, 8.208], [0.24, 4.218, 8.193], [8.164, 6.964, 20.3], [5.361, 7.169, 6.691], [0.87, 9.965, 8.031], [9.397, 2.346, 5.086], [8.984, 8.797, 12.985], [0.787, 1.292, 9.853], [4.699, 8.564, 6.304], [8.717, 9.923, 14.112], [9.644, 3.925, 5.487], [10.428, 0.563, 8.706], [2.714, 7.828, 11.715], [9.164, 10.393, 9.452], [4.219, 6.012, 6.624], [7.773, 5.666, 7.719], [6.551, 6.678, 5.699], [0.968, 2.789, 10.394], [4.974, 3.651, 10.859], [10.348, 3.693, 9.63], [0.819, 9.331, 6.531], [5.015, 6.976, 15.307], [2.749, 7.837, 8.046], [1.814, 3.294, 5.966], [8.2, 7.969, 9.202], [4.389, 1.839, 12.712], [2.156, 2.262, 13.802], [8.255, 4.302, 12.121], [2.781, 6.213, 11.664], [6.019, 4.172, 6.354], [0.948, 5.666, 8.304], [8.002, 9.398, 9.971], [6.607, 10.027, 9.422], [9.992, 1.498, 7.453], [0.008, 8.384, 12.285], [1.41, 1.772, 5.555], [3.792, 4.124, 9.849], [2.364, 9.515, 6.08], [7.235, 5.285, 6.209], [4.571, 8.867, 13.217], [2.483, 3.244, 10.177], [0.598, 7.737, 9.663], [0.64, 2.85, 13.482], [7.75, 5.709, 11.595], [4.112, 3.984, 8.271], [5.928, 7.349, 8.219], [10.37, 1.303, 5.872], [6.992, 5.775, 10.143], [0.608, 3.017, 11.908], [1.483, 3.366, 7.564], [8.127, 9.149, 11.6], [4.498, 9.206, 10.586], [9.149, 6.527, 11.25], [3.415, 5.659, 10.287], [8.346, 4.826, 5.093], [6.133, 10.142, 19.025], [2.99, 5.813, 22.154], [9.989, 0.562, 22.151], [8.16, 1.8, 20.314], [6.488, 8.34, 21.964], [2.687, 10.411, 12.25], [6.7, 2.119, 18.123], [2.794, 8.084, 19.722], [6.884, 7.372, 17.988], [1.21, 1.944, 20.211], [4.54, 4.333, 16.459], [9.99, 4.339, 23.54], [1.082, 8.904, 18.757], [8.238, 3.045, 23.911], [8.068, 5.114, 16.634], [1.239, 1.675, 22.434], [3.627, 1.458, 17.778], [4.738, 8.297, 23.92], [2.99, 4.337, 23.537], [2.85, 7.136, 17.894], [4.741, 1.674, 22.434], [8.496, 9.421, 19.742], [1.226, 7.011, 20.41], [4.811, 2.066, 20.299], [2.988, 3.086, 21.95], [5.422, 0.468, 17.248], [6.219, 4.736, 18.549], [1.243, 5.485, 23.971], [2.989, 0.559, 22.148], [8.239, 6.931, 22.451], [1.238, 3.045, 23.905], [3.376, 9.962, 19.682], [6.525, 3.562, 16.361], [8.24, 10.742, 23.968], [9.99, 5.815, 22.158], [6.618, 8.334, 19.787], [9.988, 9.594, 23.546], [0.959, 7.722, 17.074], [8.463, 2.745, 15.762], [4.739, 3.044, 23.906], [9.982, 3.09, 21.953], [8.268, 5.701, 18.576], [4.74, 5.484, 23.97], [8.065, 0.497, 18.704], [9.98, 8.342, 21.965], [8.237, 8.298, 23.926], [4.789, 7.348, 20.036], [6.488, 3.088, 21.951], [0.308, 4.281, 14.187], [8.239, 1.678, 22.436], [6.525, 3.207, 19.837], [4.742, 6.926, 22.448], [6.491, 4.337, 23.539], [0.919, 2.645, 16.276], [2.029, 7.909, 15.198], [9.63, 7.193, 18.041], [3.857, 8.662, 15.045], [2.989, 9.593, 23.543], [6.491, 5.813, 22.156], [1.24, 10.74, 23.965], [9.932, 2.889, 19.681], [4.738, 10.74, 23.966], [1.237, 8.298, 23.918], [8.241, 5.486, 23.972], [10.033, 4.108, 16.26], [3.073, 1.314, 19.684], [6.49, 9.592, 23.546], [8.297, 4.221, 19.982], [1.24, 6.928, 22.448], [6.49, 0.56, 22.151], [2.987, 8.338, 21.963], [0.321, 6.016, 16.077], [10.014, 1.776, 13.827], [7.886, 2.684, 13.358], [4.868, 6.336, 17.469], [10.053, 8.125, 19.856], [9.741, 0.799, 15.805], [6.776, 1.793, 11.787], [10.269, 9.128, 16.268], [3.372, 0.329, 14.804], [3.396, 5.632, 13.022], [4.747, 9.235, 16.695], [9.699, 1.519, 18.197], [8.968, 7.459, 14.01], [0.594, 6.571, 13.99], [7.681, 10.35, 16.786], [5.348, 5.665, 13.792], [3.199, 2.604, 15.955], [5.498, 1.846, 15.823], [6.395, 4.065, 14.421], [10.107, 4.352, 18.299], [8.294, 8.254, 16.08]]}, "notes_on_the_results": {"known_limit": "Where our DFT code holds a lanthanide's 4f shell in the core, it uses pslibrary's PAW files with an added f projector. That projector was set by agreement with VASP, so a repeat in VASP isn't wholly independent. "}, "run_times": ["melt and quench of 2 cells with the learned potential PET-MAD, 64 runs (164 atoms): 1,965 to 4,419 s each on 4 vCPUs (AMD EPYC, Intel Xeon).", "r²SCAN relaxation in our DFT code, 128 runs (164 atoms): 109 to 863 s each on 16 vCPUs (AMD EPYC, Intel Xeon).", "HSE06 single point in our DFT code, 4 runs (164 atoms): 542 to 845 s each on 16 vCPUs (AMD EPYC, Intel Xeon)."]}